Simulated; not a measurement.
{"formula": "Sr2YTaO6", "space_group": "P2_1/c", "property": "formation and cohesive energy", "units": {"formation energy": "eV per atom", "cohesive energy": "eV per atom"}, "notes": ["The measured volume is a single paper's, mostly at room temperature, and other papers' can differ from it by 1 or 2%.", "These energies are for 0 K, without zero-point motion, and without spin–orbit coupling unless their method names it.", "The starting structure is a measured one from the Crystallography Open Database, with 20 atoms in the primitive cell.", "A method without structure_from relaxed the crystal itself. Its time sums all of its runs on this crystal, with any search of magnetic orders. A method with structure_from starts from that ground state, whose runs its time leaves out, and so does one with relaxed_again_from, which then relaxes the crystal by its own method. Runs on elements and free atoms, which many crystals share, are mostly left out too. Machines differ, so like runs' times can differ severalfold. K-points are counted before symmetry."], "calculated": {"the local density approximation": [{"method": "LDA", "program": "dft", "notes": ["Its PAW files were made for PBE, and in tests two programs' LDA formation energies typically differed by 0.01 eV per atom, and by 0.02 in oxides."], "values": {"formation energy": -3.542}, "volume_above_measured_percent": -3.9, "vCPU_hours": 0.25, "longest_run": "LDA single point with band energies (20 atoms, 36 k-points, bands at 30 k-points): 29 s on 4 vCPUs (Intel Xeon)"}], "GGAs": [{"method": "BLYP", "program": "dft", "values": {"formation energy": -3.342}, "volume_above_measured_percent": 5.2, "vCPU_hours": 0.15, "longest_run": "BLYP single point with band energies (20 atoms, 36 k-points, bands at 50 k-points): 26 s on 4 vCPUs (Intel Xeon)"}, {"method": "PBE", "program": "dft", "values": {"formation energy": -3.177}, "volume_above_measured_percent": 2.3, "vCPU_hours": 0.17, "longest_run": "PBE single point with band energies (20 atoms, 36 k-points, bands at 55 k-points): 26 s on 4 vCPUs (Intel Xeon)"}, {"method": "PBEsol", "program": "dft", "values": {"formation energy": -3.263}, "volume_above_measured_percent": -1.2, "vCPU_hours": 0.15, "longest_run": "PBEsol single point (20 atoms, 150 k-points): 25 s on 4 vCPUs (Intel Xeon)"}, {"method": "revPBE", "program": "dft", "values": {"formation energy": -3.018}, "volume_above_measured_percent": 4.4, "vCPU_hours": 0.17, "longest_run": "revPBE single point (20 atoms, 140 k-points): 25 s on 4 vCPUs (Intel Xeon)", "notes_on_the_results": {"notes": ["Its formation energy is from fcc Sr (space group Fm-3m, ferromagnetic in revPBE, unlike the real metal), hcp Y (space group P6_3/mmc), bcc Ta (space group Im-3m) and O₂ molecules."]}}, {"method": "RPBE", "program": "dft", "values": {"formation energy": -3.002}, "volume_above_measured_percent": 5.1, "vCPU_hours": 0.16, "longest_run": "RPBE single point with band energies (20 atoms, 36 k-points, bands at 10 k-points): 27 s on 4 vCPUs (Intel Xeon)", "notes_on_the_results": {"notes": ["Its formation energy is from fcc Sr (space group Fm-3m, ferromagnetic in RPBE, unlike the real metal), hcp Y (space group P6_3/mmc), bcc Ta (space group Im-3m) and O₂ molecules."]}}], "GGAs with dispersion forces": [{"method": "PBE+D3", "program": "dft", "values": {"formation energy": -3.267}, "volume_above_measured_percent": 0.4, "vCPU_hours": 0.16, "longest_run": "PBE+D3 single point (20 atoms, 150 k-points): 25 s on 4 vCPUs (Intel Xeon)"}, {"method": "revPBE+D3", "program": "dft", "values": {"formation energy": -3.191}, "volume_above_measured_percent": 0.6, "vCPU_hours": 0.13, "longest_run": "revPBE+D3 single point (20 atoms, 150 k-points): 25 s on 4 vCPUs (Intel Xeon)"}], "meta-GGAs": [{"method": "r²SCAN", "program": "dft", "values": {"formation energy": -3.47, "cohesive energy": 6.74}, "volume_above_measured_percent": 0.4, "vCPU_hours": 0.19, "longest_run": "r²SCAN single point (20 atoms, 36 k-points, spin-polarised): 23 s on 4 vCPUs (Intel Xeon)", "notes_on_the_results": {"notes": ["Its formation energy is from fcc Sr (space group Fm-3m, ferromagnetic in r²SCAN, unlike the real metal; the moments lower it by about 8 meV per atom), hcp Y (space group P6_3/mmc, ferromagnetic in r²SCAN, unlike the real metal; the moments lower it by about 40 meV per atom), bcc Ta (space group Im-3m) and O₂ molecules."]}}, {"method": "r²SCAN+D3", "program": "dft", "values": {"formation energy": -3.517}, "volume_above_measured_percent": -0.5, "vCPU_hours": 0.17, "longest_run": "r²SCAN+D3 single point (20 atoms, 36 k-points, spin-polarised): 23 s on 4 vCPUs (Intel Xeon)", "notes_on_the_results": {"notes": ["Its formation energy is from fcc Sr (space group Fm-3m, ferromagnetic in r²SCAN+D3, unlike the real metal; the moments lower it by about 8 meV per atom), hcp Y (space group P6_3/mmc, ferromagnetic in r²SCAN+D3, unlike the real metal; the moments lower it by about 40 meV per atom), bcc Ta (space group Im-3m) and O₂ molecules."]}}, {"method": "r²SCAN+D4", "program": "dft", "values": {"formation energy": -3.514}, "volume_above_measured_percent": -0.2, "vCPU_hours": 0.18, "longest_run": "r²SCAN+D4 single point (20 atoms, 36 k-points, spin-polarised): 23 s on 4 vCPUs (Intel Xeon)", "notes_on_the_results": {"notes": ["Its formation energy is from fcc Sr (space group Fm-3m, ferromagnetic in r²SCAN+D4, unlike the real metal; the moments lower it by about 8 meV per atom), hcp Y (space group P6_3/mmc, ferromagnetic in r²SCAN+D4, unlike the real metal; the moments lower it by about 40 meV per atom), bcc Ta (space group Im-3m) and O₂ molecules."]}}, {"method": "r²SCAN+rVV10", "program": "dft", "values": {"formation energy": -3.529, "cohesive energy": 6.9}, "volume_above_measured_percent": -0.5, "vCPU_hours": 0.24, "longest_run": "r²SCAN+rVV10 single point (20 atoms, 24 k-points): 20 s on 4 vCPUs (Intel Xeon)", "notes_on_the_results": {"notes": ["Its formation energy is from fcc Sr (space group Fm-3m, ferromagnetic in r²SCAN+rVV10, unlike the real metal; the moments lower it by about 8 meV per atom), hcp Y (space group P6_3/mmc, ferromagnetic in r²SCAN+rVV10, unlike the real metal; the moments lower it by about 40 meV per atom), bcc Ta (space group Im-3m) and O₂ molecules."]}}, {"method": "r²SCAN+rVV10, corrected for spin–orbit coupling", "program": "dft", "structure_from": "r²SCAN+rVV10", "spin_orbit_shift_from": {"formation energy": "r²SCAN+rVV10+SOC"}, "values": {"formation energy": -3.528}, "vCPU_hours": 0.084, "longest_run": "r²SCAN+rVV10+SOC single point with band energies (20 atoms, 24 k-points, bands at 15 k-points): 19 s on 16 vCPUs (Intel Xeon)", "notes_on_the_results": {"notes": ["Its formation energy is from fcc Sr (space group Fm-3m, ferromagnetic in r²SCAN+rVV10, unlike the real metal; the moments lower it by about 8 meV per atom), hcp Y (space group P6_3/mmc, ferromagnetic in r²SCAN+rVV10, unlike the real metal; the moments lower it by about 40 meV per atom), bcc Ta (space group Im-3m) and O₂ molecules."]}}, {"method": "r²SCAN, corrected for spin–orbit coupling", "program": "dft", "structure_from": "r²SCAN", "spin_orbit_shift_from": {"formation energy": "r²SCAN+SOC"}, "values": {"formation energy": -3.469}, "vCPU_hours": 0.093, "longest_run": "r²SCAN+SOC single point with band energies (20 atoms, 24 k-points, bands at 15 k-points): 21 s on 16 vCPUs (AMD EPYC)", "notes_on_the_results": {"notes": ["Its formation energy is from fcc Sr (space group Fm-3m, ferromagnetic in r²SCAN, unlike the real metal; the moments lower it by about 8 meV per atom), hcp Y (space group P6_3/mmc, ferromagnetic in r²SCAN, unlike the real metal; the moments lower it by about 40 meV per atom), bcc Ta (space group Im-3m) and O₂ molecules."]}}], "hybrid functionals": [{"method": "B3LYP", "program": "dft", "values": {"formation energy": -3.489}, "volume_above_measured_percent": 2.5, "vCPU_hours": 0.49, "longest_run": "B3LYP relaxation (20 atoms, 12 k-points, 5 steps): 45 s on 16 vCPUs (Intel Xeon)", "notes_on_the_results": {"notes": ["Its formation energy is from fcc Sr (space group Fm-3m), hcp Y (space group P6_3/mmc, antiferromagnetic in the lowest state that our search found in B3LYP, unlike the real metal), bcc Ta (space group Im-3m) and O₂ molecules."]}}, {"method": "HSE06", "program": "dft", "values": {"formation energy": -3.285}, "volume_above_measured_percent": 0.0, "vCPU_hours": 0.45, "longest_run": "r²SCAN single point with band energies (20 atoms, 36 k-points, bands at 10 k-points): 31 s on 4 vCPUs (Intel Xeon)", "notes_on_the_results": {"notes": ["Its formation energy is from fcc Sr (space group Fm-3m, ferromagnetic in the lowest state that our search found in HSE06, unlike the real metal; the moments lower it by about 5 meV per atom), hcp Y (space group P6_3/mmc, ferromagnetic in the lowest state that our search found in HSE06, unlike the real metal; the moments lower it by about 50 meV per atom), bcc Ta (space group Im-3m) and O₂ molecules."]}}, {"method": "HSE06+D3", "program": "dft", "values": {"formation energy": -3.388}, "volume_above_measured_percent": -2.6, "vCPU_hours": 0.5, "longest_run": "HSE06 single point with band energies (20 atoms, 24 k-points, bands at 4 k-points): 41 s on 16 vCPUs (AMD EPYC)", "notes_on_the_results": {"notes": ["Its formation energy is from fcc Sr (space group Fm-3m, ferromagnetic in the lowest state that our search found in HSE06+D3, unlike the real metal; the moments lower it by about 5 meV per atom), hcp Y (space group P6_3/mmc, antiferromagnetic in the lowest state that our search found in HSE06+D3, unlike the real metal), bcc Ta (space group Im-3m) and O₂ molecules."]}}, {"method": "HSEsol", "program": "dft", "values": {"formation energy": -3.377}, "volume_above_measured_percent": -2.4, "vCPU_hours": 1.4, "longest_run": "HSEsol relaxation (20 atoms, 12 k-points, 6 steps): 2.6 min on 16 vCPUs (Intel Xeon)", "notes_on_the_results": {"notes": ["Its formation energy is from fcc Sr (space group Fm-3m, ferromagnetic in the lowest state that our search found in HSEsol, unlike the real metal), hcp Y (space group P6_3/mmc, ferromagnetic in the lowest state that our search found in HSEsol, unlike the real metal), bcc Ta (space group Im-3m) and O₂ molecules."]}}, {"method": "PBE0", "program": "dft", "values": {"formation energy": -3.31}, "volume_above_measured_percent": -0.1, "vCPU_hours": 0.49, "longest_run": "PBE0 relaxation (20 atoms, 12 k-points, 4 steps): 29 s on 16 vCPUs (Intel Xeon)", "notes_on_the_results": {"notes": ["Its formation energy is from fcc Sr (space group Fm-3m), hcp Y (space group P6_3/mmc, ferromagnetic in the lowest state that our search found in PBE0, unlike the real metal), bcc Ta (space group Im-3m) and O₂ molecules."]}}, {"method": "r²SCAN0", "program": "dft", "values": {"formation energy": -3.499}, "volume_above_measured_percent": -1.0, "vCPU_hours": 0.45, "longest_run": "r²SCAN0 relaxation (20 atoms, 12 k-points, 5 steps): 25 s on 16 vCPUs (AMD EPYC)", "notes_on_the_results": {"notes": ["Its formation energy is from fcc Sr (space group Fm-3m, ferromagnetic in the lowest state that our search found in r²SCAN0, unlike the real metal), hcp Y (space group P6_3/mmc, antiferromagnetic in the lowest state that our search found in r²SCAN0, unlike the real metal), bcc Ta (space group Im-3m) and O₂ molecules."]}}, {"method": "r²SCANh", "program": "dft", "values": {"formation energy": -3.482}, "volume_above_measured_percent": -0.2, "vCPU_hours": 0.5, "longest_run": "r²SCANh relaxation (20 atoms, 12 k-points, 4 steps): 31 s on 16 vCPUs (AMD EPYC)", "notes_on_the_results": {"notes": ["Its formation energy is from fcc Sr (space group Fm-3m, ferromagnetic in the lowest state that our search found in r²SCANh, unlike the real metal; the moments lower it by about 15 meV per atom), hcp Y (space group P6_3/mmc, ferromagnetic in the lowest state that our search found in r²SCANh, unlike the real metal; the moments lower it by about 75 meV per atom), bcc Ta (space group Im-3m) and O₂ molecules."]}}, {"method": "HSE06, corrected for spin–orbit coupling", "program": "dft", "structure_from": "HSE06", "spin_orbit_shift_from": {"formation energy": "r²SCAN+SOC"}, "values": {"formation energy": -3.284}, "vCPU_hours": 0.49, "longest_run": "HSE06+SOC single point with band energies (20 atoms, 18 k-points, bands at 1 k-point): 50 s on 32 vCPUs (AMD EPYC)", "notes_on_the_results": {"notes": ["Its formation energy is from fcc Sr (space group Fm-3m, ferromagnetic in the lowest state that our search found in HSE06, unlike the real metal; the moments lower it by about 5 meV per atom), hcp Y (space group P6_3/mmc, ferromagnetic in the lowest state that our search found in HSE06, unlike the real metal; the moments lower it by about 50 meV per atom), bcc Ta (space group Im-3m) and O₂ molecules."]}}]}}